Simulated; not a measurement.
{"formula": "Na3TlNp2Te6", "space_group": "C2/m", "property": "magnetic ground state among collinear orders", "method": {"name": "r²SCAN+rVV10", "program": "dft", "known_error": "On compounds of Ce, Yb and the actinides in our tests, it told rightly whether a magnet has a net moment or is an antiferromagnet in 29 of 41, and gave moments to 30 of 43 that have no magnetic order."}, "notes": ["The moments are spins alone, and a site's is that within a sphere whose radius is about 0.4 of its atom's shortest bond.", "A label such as Te1 counts that element's sites, in the structure's order.", "The values with spin–orbit coupling rest on a further run, with no atom moved and the spins started along c. All the others leave it out. A small change in an actinide's spin doesn't show that the coupling matters little.", "A partly filled 5f shell has several states in r²SCAN, and a calculation can end in one that is up to 0.1 eV per atom above the lowest, with another gap and another ranking of the magnetic orders. In our tests, r²SCAN's volumes for metals with moments on uranium, plutonium or americium ran from 6% too small to 15% too large.", "The moments on neptunium are the spins alone, without the orbital moment, which opposes the spin and is usually as large or larger. The real moments on neptunium, and their order, may be quite different, and in many such metals they vanish.", "DFT can miss strong correlation in the 5f bands of neptunium, so the real states at the Fermi level may be quite different.", "The ground state's band edges weren't searched for again with spin–orbit coupling, so its gap with that may be too wide. The ground state's two gaps alone don't show whether spin–orbit coupling has inverted the bands.", "r²SCAN+rVV10 can give a metal moments that are too large, or that the real one lacks, and can choose the wrong order."], "caution": "Some of these results are doubtful; see the notes after them.", "values": {"magnetic_order": "antiferromagnetic", "kind_of_order_is_decided_in_this_method": false, "net_moment_μB_per_formula_unit": 0.0, "site_moments_μB": {"Tl": [0.05, -0.05], "Np": [3.53, -3.53], "Te1": [0.13, -0.13], "Te2": [0.15, -0.15]}, "with_spin_orbit": {"sizes_of_spin_moments_μB": {"Np": 3.13}}, "without_it_on_the_same_k_points": {"sizes_of_spin_moments_μB": {"Np": 3.53}}, "list_of_orders": [{"order": "the ground state's order (spins opposed in none of the Np–Np pairs at 4.50 Å, none at 4.54 Å and all at 7.82 Å)", "energy_meV_per_magnetic_atom": -0.7}, {"order": "spins opposed in none of the Np–Np pairs at 4.50 Å, none at 4.54 Å and half at 7.82 Å", "energy_meV_per_magnetic_atom": -0.4}, {"order": "parallel spins", "energy_meV_per_magnetic_atom": 0}, {"order": "spins opposed in none of the Np–Np pairs at 4.50 Å, all at 4.54 Å and none at 7.82 Å", "energy_meV_per_magnetic_atom": 40}, {"order": "spins opposed in all of the Np–Np pairs at 4.50 Å, none at 4.54 Å and all at 7.82 Å", "energy_meV_per_magnetic_atom": 48}]}, "structure": {"cell": {"a": 7.823, "b": 13.564, "c": 7.842, "beta": 109.66}, "sites": [["Na", "2a", 0, 0, 0], ["Na", "4g", 0, 0.3429, 0], ["Tl", "2d", 0, 0.5, 0.5], ["Np", "4h", 0, 0.1676, 0.5], ["Te", "4i", 0.2244, 0, 0.74], ["Te", "8j", 0.2408, 0.1779, 0.2597]], "relaxed_in": "r²SCAN+rVV10", "starting_structure": "a calculated one from the Alexandria database"}, "ground_state": {"method": "r²SCAN+rVV10", "program": "dft", "energy_above_hull_meV_per_atom": 30}, "notes_on_the_results": {"notes": ["By their coarse meshes of k-points, the list's energies can be several meV off.", "The magnetic order is undecided, since the lowest states are too close to rank with confidence. One of them has a net moment of 6.2 μB per formula unit, and the values are for another. Spins are parallel out to 4.55 Å, and opposed in 2/5 of the Np–Np pairs at 7.83 Å and in 2/3 at 9.02 Å. The spins form alternating (001) layers, 7.4 Å apart.", "This is the lowest state found from 11 collinear starts. The list's distances and energies, per Np, are from rougher runs with fewer k-points, on the structure relaxed from parallel spins. With the two compared states relaxed and with the full k-points, this state lies 1.1 meV per Np below parallel spins. The list leaves out further states, from +41 up."]}}